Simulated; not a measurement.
{"formula": "CsNaMoS4", "space_group": "P2_1/m", "property": "relaxed structure and formation energy", "method": {"name": "r²SCAN+rVV10", "program": "dft"}, "notes": ["A learned potential took the relaxation's first steps, and DFT finished it. No distortion of lower symmetry was looked for, except any that an order of spins or orbitals brings, so the crystal may be unstable against one.", "The hull is built from a list of measured and predicted phases of these elements, in the same method. Most of those were relaxed by a learned potential and then loosely by DFT, which in a few left the potential's cell as it was.", "In our tests the cohesive energies of 22 transition metals missed by 0.4 eV per atom on average, and a compound carries its elements' errors in proportion.", "A label such as S1 counts that element's sites, in the structure's order.", "The formation energy is relative to bcc Cs, bcc Na, bcc Mo and orthorhombic S₈.", "Our list of phases has no other structure of this formula, so none was compared.", "The gap in r²SCAN+rVV10 is typically 20 to 30% too narrow, by our tests."], "values": {"formation_energy_eV_per_atom": -1.062, "energy_above_hull_meV_per_atom": 34, "cohesive_energy_eV_per_atom": 3.95, "band_gap_eV": 1.61, "gap_is_direct": false, "least_direct_gap_eV": 1.81, "density_g_per_cm3": 3.19, "volume_Å3_per_atom": 28.29, "magnetic_order": "none", "dimensions_of_bonding": 3, "is_polar": false, "nearest_neighbours_Å": {"Mo–S": 2.17, "Na–S": 2.83, "Cs–S": 3.4}, "neighbours": {"Cs": "11 S (8 at 3.40 to 3.69 and 3 at 4.19 to 4.21 Å) and 1 Mo at 4.01 Å", "Na": "9 S (6 at 2.83 to 3.10 and 3 at 3.58 to 3.65 Å) and 2 Mo at 3.32 and 3.54 Å", "Mo": "4 S (1 at 2.17 and 3 at 2.19 Å) [MoS₄ tetrahedron]", "S1": "1 Mo at 2.17 Å, 4 Na (1 at 2.83, 1 at 3.58 and 2 at 3.65 Å) and 1 Cs at 3.40 Å", "S2": "1 Mo at 2.19 Å, 1 Na at 3.05 Å and 4 Cs (2 at 3.58, 1 at 3.64 and 1 at 4.21 Å)", "S3": "1 Mo at 2.19 Å, 2 Na at 3.02 and 3.10 Å and 3 Cs (2 at 3.69 and 1 at 4.19 Å)"}, "lowest_mixture_of_other_formulas": [{"formula": "Cs2MoS4", "space_group": "Pnma", "share_of_atoms": 0.5, "formation_energy_eV_per_atom": -1.189, "structure_is_from": "the Materials Project"}, {"formula": "Na2S2", "space_group": "P6_3/mmc", "share_of_atoms": 0.286, "formation_energy_eV_per_atom": -1.01, "structure_is_from": "the Materials Project"}, {"formula": "MoS2", "space_group": "P6_3/mmc", "share_of_atoms": 0.214, "formation_energy_eV_per_atom": -0.991, "structure_is_from": "the Materials Project"}], "energy_above_that_mixture_meV_per_atom": 34}, "structure": {"cell": {"a": 6.252, "b": 6.964, "c": 9.738, "beta": 110.89}, "sites": [["Cs", "2e", 0.1906, 0.25, 0.4147], ["Na", "2e", 0.2899, 0.25, 0.9696], ["Mo", "2e", 0.6846, 0.25, 0.8141], ["S", "2e", 0.8939, 0.25, 0.0465], ["S", "2e", 0.8931, 0.25, 0.6745], ["S", "4f", 0.5392, 0.4974, 0.2327]], "relaxed_in": "r²SCAN+rVV10", "before_relaxation": {"source": "a calculated one from the Alexandria database", "space_group": "P2_1/m", "cell": {"a": 6.723, "b": 7.129, "c": 9.589, "beta": 108.01}, "sites": [["Cs", "2e", 0.2193, 0.25, 0.4266], ["Na", "2e", 0.2729, 0.25, 0.9559], ["Mo", "2e", 0.7072, 0.25, 0.8254], ["S", "2e", 0.901, 0.25, 0.0548], ["S", "2e", 0.9019, 0.25, 0.6764], ["S", "4f", 0.4999, 0.502, 0.2162]]}}, "notes_on_the_results": {"notes": ["Through its 9 S, Na shares faces with 2 Na and 1 Mo, edges with 2 Na and 3 Mo, and corners with 4 Na. Through its 4 S, Mo shares a face with 1 Na, and edges with 3 Na. That count leaves out Cs.", "No moments survive from a start with parallel spins.", "The band gap is indirect, from the zone-boundary point k = (0.5, 0, −0.5) to Γ. The least direct gap lies at a point near k = (0.16, 0, −0.14). Here k is in the reciprocal axes of the conventional cell."], "on_the_method": {"known_error": "On compounds with a large volume per atom in our tests, it missed measured formation enthalpies by 0.06 eV per atom and volumes by 1.7% on average. Its competing phases and elements may have used any of our builds. Put on one zero, their energies agreed within 0.13 meV per atom in nine of ten, but about one magnetic run in fifty ended in another state."}}, "run_times": {"relaxation_and_ground_state": ["The learned potential PET-MAD, first guess at the structure, which DFT may not use (14 atoms): 16 s on 4 vCPUs (AMD EPYC).", "r²SCAN+rVV10 single point (14 atoms, 24 k-points, spin-polarised): 35 s on 4 vCPUs (Intel Xeon).", "r²SCAN+rVV10 single point (14 atoms, 96 k-points): 13 s on 16 vCPUs (Intel Xeon).", "r²SCAN+rVV10 relaxation, 2 runs (14 atoms, 24 k-points): 6 s (2 steps) and 14 s (9 steps) on 16 vCPUs (Intel Xeon).", "r²SCAN+rVV10 single point with band energies, 3 runs (14 atoms, 24 k-points): from 6 s (bands at 52 k-points) to 18 s (bands at 84 k-points) on 16 vCPUs, summing to 31 s.", "r²SCAN+rVV10 single point with band energies (14 atoms, 24 k-points, bands at 10 k-points): 11 s on 4 vCPUs (Intel Xeon).", "Together these used 21 vCPU-minutes."]}}